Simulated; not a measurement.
{"material": "amorphous Ga₀.₈La₀.₂O₀.₉₁N₀.₃₉ on GaN", "family": "amorphous insulators on GaN and silicon carbide", "design": {"channel": "GaN", "host": "Ga", "guest": "La", "share": 0.2, "nitrogen": 0.3}, "what": "one periodic stack of amorphous Ga₀.₈La₀.₂O₀.₉₁N₀.₃₉ and GaN(0001), with two interfaces", "formula": "Ga164La11H18N143O57", "method": "Quenched from the melt with the learned potential PET-MAD, and partly relaxed in r²SCAN with the channel's inner planes held. The barriers use this stack's line-up, HSE06 edges for the channel, and dielectric-dependent PBE0 edges for the vibrating glass. The channel is two mirrored halves, whose backs are capped with hydrogen and face each other across a gap.", "check_against_measurements": {"summary": "Barriers for holes were compared with 18 photoemission values from three groups, mostly of simple oxides on GaN. A change of insulator within one group's values was 0.63 eV off, against 1.03 eV for predicting no change, but among the metal oxides alone it was hardly better than predicting no change. Barriers for electrons failed the same check (1.6 eV off, no better than no change), and oxynitrides, the interface's own dipole and the other properties are unchecked.", "properties": {"barrier for holes": {"bar": "missed, with an error in a change of 0.63 eV, where 0.5 was allowed and predicting no change gives 1.03", "least_change_taken_as_resolved": "0.65 eV"}}, "failed": {"barrier for electrons": "an error in a change of 1.63 eV, against a bar of 0.50 and 1.60 for predicting no change"}}, "known_limit": "Against 12 measured cases on GaN and SiC, ten of this method's conduction edges were within about 0.8 eV, as often high as low. MgO's was about 3 eV too low, and that of an oxide of Al and Ti 1.5 eV too high. So a change in the barrier for electrons between insulators was no better than predicting none.", "caveats": ["By our own rule, a cell is partly crystallised if its cations' strongest Bragg peak is over half a perfect crystal's. Glassy ones have 0.15 to 0.4 of it, and some lie between.", "The hybrid's gaps of these glasses can miss those of real films by about 2 eV either way. Silica's is 9.9 eV against a measured 8.9 (Afanas'ev and Stesmans, 2000), and MgO's barriers on GaN are 2.3 eV for holes and 0.1 for electrons, against a measured 1.2 and 2.8 (Supardan and colleagues, 2019)."], "against_photoemission": "This very pair wasn't compared. In the check's Ga₂O₃ on GaN, the insulator's conduction edge over the channel's valence edge is 0.38 eV below one group's measured value, and the barrier for holes is within 0.1 eV of one group's measured value. Nitrogen moves the valence edge, and this design may miss by another amount.", "quench_ps": 13.8, "partly_crystallised": false, "strongest_bragg_peak_of_the_cations": 0.228, "barriers_ev": {"electrons": 0.356, "holes": 0.096}, "r2scan_gap_at_one_k_point_ev": 1.392, "largest_force_left_ev_angstrom": 0.079, "structure_from_learned_potential": {"lattice_angstrom": [[9.567, 5.524, 0.0], [-9.567, 5.524, 0.0], [0.0, 0.0, 47.41]], "sites_fractional": [["Ga", 0.9988, 0.4977, 0.5878], ["Ga", 0.1651, 0.8295, 0.5946], ["Ga", 0.9991, 0.9989, 0.5902], ["Ga", 0.1641, 0.3307, 0.5925], ["Ga", 0.3303, 0.663, 0.5896], ["Ga", 0.3291, 0.1636, 0.5906], ["Ga", 0.4955, 0.5013, 0.5924], ["Ga", 0.6641, 0.8338, 0.5919], ["Ga", 0.4979, 0.0019, 0.5919], ["Ga", 0.6646, 0.3355, 0.5914], ["Ga", 0.8289, 0.6682, 0.5926], ["Ga", 0.8316, 0.1703, 0.5906], ["N", 0.166, 0.6678, 0.5776], ["N", 0.3306, 0.9975, 0.5785], ["N", 0.1643, 0.165, 0.5777], ["N", 0.3308, 0.4967, 0.5774], ["N", 0.4993, 0.8352, 0.5788], ["N", 0.4971, 0.3343, 0.579], ["N", 0.6625, 0.6671, 0.5788], ["N", 0.8307, 1.0, 0.5787], ["N", 0.6637, 0.1687, 0.5781], ["N", 0.8291, 0.5019, 0.5782], ["N", 0.9979, 0.8305, 0.5788], ["N", 0.9988, 0.3299, 0.5765], ["Ga", 0.1671, 0.668, 0.5366], ["Ga", 0.3326, 0.999, 0.5373], ["Ga", 0.1665, 0.167, 0.5368], ["Ga", 0.3329, 0.4989, 0.5367], ["Ga", 0.5004, 0.834, 0.5371], ["Ga", 0.4995, 0.3337, 0.5372], ["Ga", 0.6661, 0.6666, 0.5373], ["Ga", 0.833, 0.9999, 0.537], ["Ga", 0.6662, 0.1669, 0.5369], ["Ga", 0.8322, 0.5005, 0.5368], ["Ga", 0.0002, 0.8325, 0.5374], ["Ga", 0.0005, 0.3324, 0.5362], ["N", 0.0, 0.5, 0.5235], ["N", 0.1667, 0.8333, 0.5235], ["N", 0.0, 0.0, 0.5235], ["N", 0.1667, 0.3333, 0.5235], ["N", 0.3333, 0.6667, 0.5235], ["N", 0.3333, 0.1667, 0.5235], ["N", 0.5, 0.5, 0.5235], ["N", 0.6667, 0.8333, 0.5235], ["N", 0.5, 0.0, 0.5235], ["N", 0.6667, 0.3333, 0.5235], ["N", 0.8333, 0.6667, 0.5235], ["N", 0.8333, 0.1667, 0.5235], ["Ga", 0.0, 0.5, 0.4822], ["Ga", 0.1667, 0.8333, 0.4822], ["Ga", 0.0, 0.0, 0.4822], ["Ga", 0.1667, 0.3333, 0.4822], ["Ga", 0.3333, 0.6667, 0.4822], ["Ga", 0.3333, 0.1667, 0.4822], ["Ga", 0.5, 0.5, 0.4822], ["Ga", 0.6667, 0.8333, 0.4822], ["Ga", 0.5, 0.0, 0.4822], ["Ga", 0.6667, 0.3333, 0.4822], ["Ga", 0.8333, 0.6667, 0.4822], ["Ga", 0.8333, 0.1667, 0.4822], ["N", 0.1667, 0.6667, 0.4687], ["N", 0.3333, 1.0, 0.4687], ["N", 0.1667, 0.1667, 0.4687], ["N", 0.3333, 0.5, 0.4687], ["N", 0.5, 0.8333, 0.4687], ["N", 0.5, 0.3333, 0.4687], ["N", 0.6667, 0.6667, 0.4687], ["N", 0.8333, 1.0, 0.4687], ["N", 0.6667, 0.1667, 0.4687], ["N", 0.8333, 0.5, 0.4687], ["N", 0.0, 0.8333, 0.4687], ["N", 1.0, 0.3333, 0.4687], ["Ga", 0.1667, 0.6667, 0.4275], ["Ga", 0.3333, 1.0, 0.4275], ["Ga", 0.1667, 0.1667, 0.4275], ["Ga", 0.3333, 0.5, 0.4275], ["Ga", 0.5, 0.8333, 0.4275], ["Ga", 0.5, 0.3333, 0.4275], ["Ga", 0.6667, 0.6667, 0.4275], ["Ga", 0.8333, 1.0, 0.4275], ["Ga", 0.6667, 0.1667, 0.4275], ["Ga", 0.8333, 0.5, 0.4275], ["Ga", 0.0, 0.8333, 0.4275], ["Ga", 1.0, 0.3333, 0.4275], ["N", 0.0, 0.5, 0.414], ["N", 0.1667, 0.8333, 0.414], ["N", 0.0, 0.0, 0.414], ["N", 0.1667, 0.3333, 0.414], ["N", 0.3333, 0.6667, 0.414], ["N", 0.3333, 0.1667, 0.414], ["N", 0.5, 0.5, 0.414], ["N", 0.6667, 0.8333, 0.414], ["N", 0.5, 0.0, 0.414], ["N", 0.6667, 0.3333, 0.414], ["N", 0.8333, 0.6667, 0.414], ["N", 0.8333, 0.1667, 0.414], ["Ga", 0.0, 0.5, 0.3727], ["Ga", 0.1667, 0.8333, 0.3727], ["Ga", 0.0, 0.0, 0.3727], ["Ga", 0.1667, 0.3333, 0.3727], ["Ga", 0.3333, 0.6667, 0.3727], ["Ga", 0.3333, 0.1667, 0.3727], ["Ga", 0.5, 0.5, 0.3727], ["Ga", 0.6667, 0.8333, 0.3727], ["Ga", 0.5, 0.0, 0.3727], ["Ga", 0.6667, 0.3333, 0.3727], ["Ga", 0.8333, 0.6667, 0.3727], ["Ga", 0.8333, 0.1667, 0.3727], ["N", 0.1667, 0.6667, 0.3592], ["N", 0.3333, 1.0, 0.3592], ["N", 0.1667, 0.1667, 0.3592], ["N", 0.3333, 0.5, 0.3592], ["N", 0.5, 0.8333, 0.3592], ["N", 0.5, 0.3333, 0.3592], ["N", 0.6667, 0.6667, 0.3592], ["N", 0.8333, 1.0, 0.3592], ["N", 0.6667, 0.1667, 0.3592], ["N", 0.8333, 0.5, 0.3592], ["N", 0.0, 0.8333, 0.3592], ["N", 1.0, 0.3333, 0.3592], ["H", 0.3333, 1.0, 0.3377], ["H", 0.1667, 0.1667, 0.3377], ["H", 0.3333, 0.5, 0.3377], ["H", 0.5, 0.8333, 0.3377], ["H", 0.6667, 0.6667, 0.3377], ["H", 0.6667, 0.1667, 0.3377], ["H", 0.8333, 0.5, 0.3377], ["H", 0.0, 0.8333, 0.3377], ["H", 1.0, 0.3333, 0.3377], ["Ga", 0.0072, 0.504, 0.999], ["Ga", 0.1713, 0.8382, 0.0019], ["Ga", 0.0069, 0.005, 0.9975], ["Ga", 0.1697, 0.3383, 0.999], ["Ga", 0.3409, 0.6726, 0.0026], ["Ga", 0.3374, 0.1656, 0.0032], ["Ga", 0.5068, 0.5028, 0.9998], ["Ga", 0.6752, 0.8381, 0.001], ["Ga", 0.5033, 0.0037, 0.0015], ["Ga", 0.6677, 0.3346, 0.0003], ["Ga", 0.84, 0.6737, 0.0014], ["Ga", 0.8364, 0.1713, 0.9967], ["N", 0.1712, 0.6698, 0.0139], ["N", 0.3377, 0.9997, 0.0155], ["N", 0.1705, 0.1719, 0.0128], ["N", 0.3389, 0.5026, 0.013], ["N", 0.5073, 0.8387, 0.0143], ["N", 0.5032, 0.3359, 0.0144], ["N", 0.6702, 0.6692, 0.0139], ["N", 0.8422, 0.0082, 0.0121], ["N", 0.6716, 0.17, 0.0133], ["N", 0.8378, 0.5018, 0.0125], ["N", 0.005, 0.841, 0.0143], ["N", 0.0015, 0.3356, 0.0125], ["Ga", 0.1666, 0.6667, 0.0551], ["Ga", 0.334, 0.9995, 0.0559], ["Ga", 0.1661, 0.167, 0.0544], ["Ga", 0.334, 0.4995, 0.0546], ["Ga", 0.5013, 0.8343, 0.0553], ["Ga", 0.5009, 0.3341, 0.0553], ["Ga", 0.6668, 0.6668, 0.055], ["Ga", 0.8355, 0.0022, 0.0539], ["Ga", 0.6682, 0.1673, 0.0545], ["Ga", 0.8342, 0.5, 0.0543], ["Ga", 0.0005, 0.8351, 0.055], ["Ga", 0.9996, 0.3332, 0.054], ["N", 0.0, 0.5, 0.0683], ["N", 0.1667, 0.8333, 0.0683], ["N", 0.0, 0.0, 0.0683], ["N", 0.1667, 0.3333, 0.0683], ["N", 0.3333, 0.6667, 0.0683], ["N", 0.3333, 0.1667, 0.0683], ["N", 0.5, 0.5, 0.0683], ["N", 0.6667, 0.8333, 0.0683], ["N", 0.5, 0.0, 0.0683], ["N", 0.6667, 0.3333, 0.0683], ["N", 0.8333, 0.6667, 0.0683], ["N", 0.8333, 0.1667, 0.0683], ["Ga", 0.0, 0.5, 0.1096], ["Ga", 0.1667, 0.8333, 0.1096], ["Ga", 0.0, 0.0, 0.1096], ["Ga", 0.1667, 0.3333, 0.1096], ["Ga", 0.3333, 0.6667, 0.1096], ["Ga", 0.3333, 0.1667, 0.1096], ["Ga", 0.5, 0.5, 0.1096], ["Ga", 0.6667, 0.8333, 0.1096], ["Ga", 0.5, 0.0, 0.1096], ["Ga", 0.6667, 0.3333, 0.1096], ["Ga", 0.8333, 0.6667, 0.1096], ["Ga", 0.8333, 0.1667, 0.1096], ["N", 0.1667, 0.6667, 0.1231], ["N", 0.3333, 1.0, 0.1231], ["N", 0.1667, 0.1667, 0.1231], ["N", 0.3333, 0.5, 0.1231], ["N", 0.5, 0.8333, 0.1231], ["N", 0.5, 0.3333, 0.1231], ["N", 0.6667, 0.6667, 0.1231], ["N", 0.8333, 1.0, 0.1231], ["N", 0.6667, 0.1667, 0.1231], ["N", 0.8333, 0.5, 0.1231], ["N", 0.0, 0.8333, 0.1231], ["N", 1.0, 0.3333, 0.1231], ["Ga", 0.1667, 0.6667, 0.1643], ["Ga", 0.3333, 1.0, 0.1643], ["Ga", 0.1667, 0.1667, 0.1643], ["Ga", 0.3333, 0.5, 0.1643], ["Ga", 0.5, 0.8333, 0.1643], ["Ga", 0.5, 0.3333, 0.1643], ["Ga", 0.6667, 0.6667, 0.1643], ["Ga", 0.8333, 1.0, 0.1643], ["Ga", 0.6667, 0.1667, 0.1643], ["Ga", 0.8333, 0.5, 0.1643], ["Ga", 0.0, 0.8333, 0.1643], ["Ga", 1.0, 0.3333, 0.1643], ["N", 0.0, 0.5, 0.1778], ["N", 0.1667, 0.8333, 0.1778], ["N", 0.0, 0.0, 0.1778], ["N", 0.1667, 0.3333, 0.1778], ["N", 0.3333, 0.6667, 0.1778], ["N", 0.3333, 0.1667, 0.1778], ["N", 0.5, 0.5, 0.1778], ["N", 0.6667, 0.8333, 0.1778], ["N", 0.5, 0.0, 0.1778], ["N", 0.6667, 0.3333, 0.1778], ["N", 0.8333, 0.6667, 0.1778], ["N", 0.8333, 0.1667, 0.1778], ["Ga", 0.0, 0.5, 0.2191], ["Ga", 0.1667, 0.8333, 0.2191], ["Ga", 0.0, 0.0, 0.2191], ["Ga", 0.1667, 0.3333, 0.2191], ["Ga", 0.3333, 0.6667, 0.2191], ["Ga", 0.3333, 0.1667, 0.2191], ["Ga", 0.5, 0.5, 0.2191], ["Ga", 0.6667, 0.8333, 0.2191], ["Ga", 0.5, 0.0, 0.2191], ["Ga", 0.6667, 0.3333, 0.2191], ["Ga", 0.8333, 0.6667, 0.2191], ["Ga", 0.8333, 0.1667, 0.2191], ["N", 0.1667, 0.6667, 0.2326], ["N", 0.3333, 1.0, 0.2326], ["N", 0.1667, 0.1667, 0.2326], ["N", 0.3333, 0.5, 0.2326], ["N", 0.5, 0.8333, 0.2326], ["N", 0.5, 0.3333, 0.2326], ["N", 0.6667, 0.6667, 0.2326], ["N", 0.8333, 1.0, 0.2326], ["N", 0.6667, 0.1667, 0.2326], ["N", 0.8333, 0.5, 0.2326], ["N", 0.0, 0.8333, 0.2326], ["N", 1.0, 0.3333, 0.2326], ["H", 0.3333, 1.0, 0.2541], ["H", 0.1667, 0.1667, 0.2541], ["H", 0.3333, 0.5, 0.2541], ["H", 0.5, 0.8333, 0.2541], ["H", 0.6667, 0.6667, 0.2541], ["H", 0.6667, 0.1667, 0.2541], ["H", 0.8333, 0.5, 0.2541], ["H", 0.0, 0.8333, 0.2541], ["H", 1.0, 0.3333, 0.2541], ["O", 0.6484, 0.6801, 0.6892], ["N", 0.6647, 0.1837, 0.9041], ["Ga", 0.0367, 0.2771, 0.8051], ["Ga", 0.5412, 0.0277, 0.7139], ["La", 0.8811, 0.7059, 0.8807], ["La", 0.37, 0.8157, 0.6604], ["La", 0.9564, 0.6052, 0.6578], ["N", 0.1656, 0.8318, 0.6344], ["Ga", 0.0443, 0.2767, 0.7458], ["O", 0.1178, 0.2292, 0.7136], ["La", 0.9172, 0.4664, 0.8316], ["Ga", 0.2062, 0.8136, 0.8892], ["O", 0.6281, 0.9556, 0.8538], ["O", 0.7328, 0.0255, 0.7983], ["N", 0.4696, 0.3146, 0.6849], ["N", 0.0681, 0.6565, 0.7921], ["O", 0.3638, 0.6936, 0.9629], ["N", 0.881, 0.8768, 0.7164], ["O", 0.8148, 0.4507, 0.8743], ["La", 0.8028, 0.883, 0.8286], ["Ga", 0.1699, 0.0802, 0.7738], ["O", 0.163, 0.6697, 0.9162], ["Ga", 0.6927, 0.8515, 0.709], ["O", 0.5726, 0.9043, 0.6939], ["Ga", 0.1302, 0.5197, 0.703], ["O", 0.3445, 0.6564, 0.6282], ["O", 0.8386, 0.6737, 0.7537], ["La", 0.3573, 0.4244, 0.7199], ["O", 0.1667, 0.853, 0.9633], ["O", 0.9066, 0.3273, 0.7923], ["O", 0.516, 0.0006, 0.9616], ["O", 0.822, 0.1828, 0.9573], ["Ga", 0.8594, 0.2214, 0.699], ["Ga", 0.7089, 0.5712, 0.939], ["O", 0.7461, 0.4739, 0.8038], ["O", 0.53, 0.4849, 0.961], ["O", 0.8564, 0.6918, 0.9631], ["O", 0.5283, 0.3507, 0.8596], ["N", 0.3749, 0.8898, 0.8179], ["O", 0.0596, 0.4296, 0.8674], ["O", 0.8705, 0.0625, 0.6814], ["O", 0.5141, 0.0126, 0.6317], ["N", 0.9367, 0.1648, 0.837], ["N", 0.3548, 0.7521, 0.7616], ["Ga", 0.1821, 0.2974, 0.9269], ["Ga", 0.7102, 0.0495, 0.7612], ["N", 0.6728, 0.8557, 0.7503], ["La", 0.8361, 0.4389, 0.7604], ["Ga", 0.4769, 0.3248, 0.6454], ["O", 0.2469, 0.3468, 0.8601], ["O", 0.6384, 0.3101, 0.961], ["Ga", 0.191, 0.5949, 0.7739], ["O", 0.3492, 0.1396, 0.965], ["Ga", 0.1762, 0.8643, 0.7074], ["Ga", 0.0037, 0.3356, 0.6445], ["Ga", 0.3799, 0.9198, 0.7769], ["O", 0.3727, 0.9911, 0.6978], ["Ga", 0.8124, 0.6803, 0.7129], ["La", 0.4115, 0.1293, 0.8354], ["O", 0.6964, 0.6885, 0.9123], ["Ga", 0.6544, 0.6645, 0.6491], ["O", 0.685, 0.8389, 0.6331], ["Ga", 0.3228, 0.4132, 0.7917], ["O", 0.4331, 0.5341, 0.7623], ["O", 0.8765, 0.9126, 0.8745], ["O", 0.8039, 0.6591, 0.6322], ["N", 0.5419, 0.0597, 0.7527], ["Ga", 0.1848, 0.7686, 0.8235], ["Ga", 0.6552, 0.1657, 0.9445], ["Ga", 0.559, 0.0008, 0.8876], ["Ga", 0.8436, 0.0131, 0.6434], ["O", 0.3893, 0.6615, 0.8592], ["O", 0.2838, 0.211, 0.922], ["Ga", 0.0226, 0.7749, 0.7722], ["N", 0.1166, 0.4734, 0.7415], ["O", 0.6863, 0.6348, 0.8472], ["Ga", 0.5063, 0.7286, 0.7709], ["Ga", 0.6652, 0.171, 0.6461], ["N", 0.8142, 0.5257, 0.7003], ["Ga", 0.3311, 0.1413, 0.698], ["O", 0.5791, 0.4049, 0.9145], ["O", 0.0143, 0.2072, 0.906], ["O", 0.0435, 0.5376, 0.9599], ["N", 0.2009, 0.4772, 0.8077], ["N", 0.0899, 0.731, 0.8565], ["La", 0.8336, 0.9494, 0.9222], ["Ga", 0.2179, 0.5656, 0.9417], ["Ga", 0.4622, 0.3028, 0.9449], ["O", 0.6754, 0.8456, 0.9624], ["Ga", 0.0167, 0.0475, 0.7001], ["La", 0.4811, 0.5324, 0.8861], ["N", 0.3328, 0.0747, 0.7859], ["Ga", 0.6439, 0.3625, 0.7014], ["N", 0.1611, 0.334, 0.6321], ["N", 0.9887, 0.9217, 0.7849], ["N", 0.8273, 0.1699, 0.6316], ["O", 0.3201, 0.186, 0.7355], ["O", 0.6487, 0.2121, 0.8365], ["O", 0.2761, 0.4845, 0.9139], ["Ga", 0.3149, 0.4914, 0.646], ["Ga", 0.465, 0.1868, 0.7578], ["Ga", 0.2326, 0.5024, 0.8476], ["O", 0.3791, 0.9647, 0.8798], ["O", 0.1552, 0.7015, 0.6919], ["O", 0.8755, 0.5729, 0.9218], ["O", 0.9819, 0.474, 0.6257], ["N", 0.1469, 0.2434, 0.7764], ["O", 0.6675, 0.1927, 0.6881], ["Ga", 0.0552, 0.2466, 0.868], ["O", 0.6396, 0.3169, 0.6321], ["Ga", 0.6366, 0.3226, 0.8858], ["O", 0.0294, 0.0237, 0.9578], ["Ga", 0.1852, 0.0179, 0.9426], ["La", 0.9339, 0.4, 0.9107], ["Ga", 0.1587, 0.9914, 0.6447], ["Ga", 0.7443, 0.1227, 0.8307], ["Ga", 0.5207, 0.8444, 0.9483], ["O", 0.9975, 0.9999, 0.6303], ["O", 0.3009, 0.5455, 0.684], ["O", 0.3224, 0.1618, 0.6305], ["N", 0.9778, 0.3886, 0.6808], ["Ga", 0.6098, 0.4723, 0.826], ["O", 0.4392, 0.3629, 0.8085], ["O", 0.1659, 0.3724, 0.9607], ["Ga", 0.4743, 0.8073, 0.833], ["N", 0.1504, 0.0044, 0.6849], ["O", 0.5605, 0.7419, 0.8087], ["O", 0.609, 0.3426, 0.7408], ["Ga", 0.8468, 0.8609, 0.7569], ["O", 0.5782, 0.8811, 0.9118], ["O", 0.1022, 0.8779, 0.9129], ["N", 0.491, 0.5002, 0.6343], ["N", 0.8493, 0.1886, 0.7377], ["Ga", 0.0324, 0.7006, 0.943], ["O", 0.1497, 0.874, 0.7439]]}, "structure_after_r2scan": {"lattice_angstrom": [[9.567, 5.524, 0.0], [-9.567, 5.524, 0.0], [0.0, 0.0, 47.41]], "sites_fractional": [["Ga", 0.9979, 0.4968, 0.5883], ["Ga", 0.1636, 0.8283, 0.5948], ["Ga", 0.9973, 0.9976, 0.5906], ["Ga", 0.1626, 0.3292, 0.5928], ["Ga", 0.3294, 0.662, 0.5899], ["Ga", 0.3276, 0.1619, 0.5909], ["Ga", 0.4938, 0.4996, 0.5925], ["Ga", 0.6627, 0.8321, 0.5921], ["Ga", 0.4966, 0.0001, 0.5923], ["Ga", 0.6629, 0.3336, 0.5917], ["Ga", 0.8271, 0.6666, 0.5928], ["Ga", 0.8298, 0.1686, 0.5909], ["N", 0.1651, 0.6665, 0.5777], ["N", 0.33, 0.9964, 0.5785], ["N", 0.163, 0.1635, 0.5777], ["N", 0.3295, 0.4957, 0.5774], ["N", 0.4984, 0.834, 0.5788], ["N", 0.4958, 0.3328, 0.579], ["N", 0.6611, 0.6657, 0.5787], ["N", 0.8292, 0.9987, 0.5787], ["N", 0.6624, 0.1673, 0.5782], ["N", 0.8279, 0.5004, 0.5784], ["N", 0.996, 0.8294, 0.5789], ["N", 0.9971, 0.3287, 0.5767], ["Ga", 0.167, 0.6679, 0.5369], ["Ga", 0.3326, 0.999, 0.5375], ["Ga", 0.1663, 0.1669, 0.5369], ["Ga", 0.3328, 0.4989, 0.5369], ["Ga", 0.5003, 0.8339, 0.5373], ["Ga", 0.4994, 0.3335, 0.5374], ["Ga", 0.666, 0.6665, 0.5373], ["Ga", 0.8329, 0.9998, 0.5371], ["Ga", 0.666, 0.1667, 0.537], ["Ga", 0.832, 0.5004, 0.5371], ["Ga", 1.0, 0.8324, 0.5376], ["Ga", 0.0003, 0.3323, 0.5364], ["N", 0.0, 0.5, 0.5235], ["N", 0.1667, 0.8333, 0.5235], ["N", 0.0, 0.0, 0.5235], ["N", 0.1667, 0.3333, 0.5235], ["N", 0.3333, 0.6667, 0.5235], ["N", 0.3333, 0.1667, 0.5235], ["N", 0.5, 0.5, 0.5235], ["N", 0.6667, 0.8333, 0.5235], ["N", 0.5, 0.0, 0.5235], ["N", 0.6667, 0.3333, 0.5235], ["N", 0.8333, 0.6667, 0.5235], ["N", 0.8333, 0.1667, 0.5235], ["Ga", 0.0, 0.5, 0.4822], ["Ga", 0.1667, 0.8333, 0.4822], ["Ga", 0.0, 0.0, 0.4822], ["Ga", 0.1667, 0.3333, 0.4822], ["Ga", 0.3333, 0.6667, 0.4822], ["Ga", 0.3333, 0.1667, 0.4822], ["Ga", 0.5, 0.5, 0.4822], ["Ga", 0.6667, 0.8333, 0.4822], ["Ga", 0.5, 0.0, 0.4822], ["Ga", 0.6667, 0.3333, 0.4822], ["Ga", 0.8333, 0.6667, 0.4822], ["Ga", 0.8333, 0.1667, 0.4822], ["N", 0.1667, 0.6667, 0.4687], ["N", 0.3333, 1.0, 0.4687], ["N", 0.1667, 0.1667, 0.4687], ["N", 0.3333, 0.5, 0.4687], ["N", 0.5, 0.8333, 0.4687], ["N", 0.5, 0.3333, 0.4687], ["N", 0.6667, 0.6667, 0.4687], ["N", 0.8333, 1.0, 0.4687], ["N", 0.6667, 0.1667, 0.4687], ["N", 0.8333, 0.5, 0.4687], ["N", 0.0, 0.8333, 0.4687], ["N", 1.0, 0.3333, 0.4687], ["Ga", 0.1667, 0.6667, 0.4275], ["Ga", 0.3333, 1.0, 0.4275], ["Ga", 0.1667, 0.1667, 0.4275], ["Ga", 0.3333, 0.5, 0.4275], ["Ga", 0.5, 0.8333, 0.4275], ["Ga", 0.5, 0.3333, 0.4275], ["Ga", 0.6667, 0.6667, 0.4275], ["Ga", 0.8333, 1.0, 0.4275], ["Ga", 0.6667, 0.1667, 0.4275], ["Ga", 0.8333, 0.5, 0.4275], ["Ga", 0.0, 0.8333, 0.4275], ["Ga", 1.0, 0.3333, 0.4275], ["N", 0.0, 0.5, 0.414], ["N", 0.1667, 0.8333, 0.414], ["N", 0.0, 0.0, 0.414], ["N", 0.1667, 0.3333, 0.414], ["N", 0.3333, 0.6667, 0.414], ["N", 0.3333, 0.1667, 0.414], ["N", 0.5, 0.5, 0.414], ["N", 0.6667, 0.8333, 0.414], ["N", 0.5, 0.0, 0.414], ["N", 0.6667, 0.3333, 0.414], ["N", 0.8333, 0.6667, 0.414], ["N", 0.8333, 0.1667, 0.414], ["Ga", 0.0, 0.5, 0.3727], ["Ga", 0.1667, 0.8333, 0.3727], ["Ga", 0.0, 0.0, 0.3727], ["Ga", 0.1667, 0.3333, 0.3727], ["Ga", 0.3333, 0.6667, 0.3727], ["Ga", 0.3333, 0.1667, 0.3727], ["Ga", 0.5, 0.5, 0.3727], ["Ga", 0.6667, 0.8333, 0.3727], ["Ga", 0.5, 0.0, 0.3727], ["Ga", 0.6667, 0.3333, 0.3727], ["Ga", 0.8333, 0.6667, 0.3727], ["Ga", 0.8333, 0.1667, 0.3727], ["N", 0.1667, 0.6667, 0.3592], ["N", 0.3333, 1.0, 0.3592], ["N", 0.1667, 0.1667, 0.3592], ["N", 0.3333, 0.5, 0.3592], ["N", 0.5, 0.8333, 0.3592], ["N", 0.5, 0.3333, 0.3592], ["N", 0.6667, 0.6667, 0.3592], ["N", 0.8333, 1.0, 0.3592], ["N", 0.6667, 0.1667, 0.3592], ["N", 0.8333, 0.5, 0.3592], ["N", 0.0, 0.8333, 0.3592], ["N", 1.0, 0.3333, 0.3592], ["H", 0.3333, 1.0, 0.3377], ["H", 0.1667, 0.1667, 0.3377], ["H", 0.3333, 0.5, 0.3377], ["H", 0.5, 0.8333, 0.3377], ["H", 0.6667, 0.6667, 0.3377], ["H", 0.6667, 0.1667, 0.3377], ["H", 0.8333, 0.5, 0.3377], ["H", 0.0, 0.8333, 0.3377], ["H", 1.0, 0.3333, 0.3377], ["Ga", 0.0059, 0.5023, 0.9988], ["Ga", 0.17, 0.8364, 0.0018], ["Ga", 0.0057, 0.0029, 0.9973], ["Ga", 0.1684, 0.3359, 0.9989], ["Ga", 0.3398, 0.6706, 0.0024], ["Ga", 0.3365, 0.1642, 0.0031], ["Ga", 0.5057, 0.5009, 0.9996], ["Ga", 0.6741, 0.8363, 0.0009], ["Ga", 0.5021, 0.0016, 0.0013], ["Ga", 0.6664, 0.3322, 0.0001], ["Ga", 0.8386, 0.6717, 0.0013], ["Ga", 0.8353, 0.1694, 0.9967], ["N", 0.1704, 0.6682, 0.0139], ["N", 0.3369, 0.9983, 0.0154], ["N", 0.1695, 0.1699, 0.0128], ["N", 0.3379, 0.5009, 0.013], ["N", 0.5062, 0.8368, 0.0144], ["N", 0.5025, 0.3342, 0.0144], ["N", 0.669, 0.6674, 0.0139], ["N", 0.8413, 0.0064, 0.0121], ["N", 0.6704, 0.1679, 0.0134], ["N", 0.8367, 0.4998, 0.0125], ["N", 0.0039, 0.8392, 0.0143], ["N", 0.0008, 0.3341, 0.0124], ["Ga", 0.1665, 0.6666, 0.0549], ["Ga", 0.3339, 0.9993, 0.0558], ["Ga", 0.1659, 0.1669, 0.0543], ["Ga", 0.3339, 0.4993, 0.0544], ["Ga", 0.5011, 0.8342, 0.0552], ["Ga", 0.5008, 0.334, 0.0551], ["Ga", 0.6666, 0.6666, 0.0548], ["Ga", 0.8355, 0.002, 0.0537], ["Ga", 0.6679, 0.167, 0.0544], ["Ga", 0.834, 0.4997, 0.0542], ["Ga", 0.0004, 0.835, 0.0549], ["Ga", 0.9994, 0.333, 0.0538], ["N", 0.0, 0.5, 0.0683], ["N", 0.1667, 0.8333, 0.0683], ["N", 0.0, 0.0, 0.0683], ["N", 0.1667, 0.3333, 0.0683], ["N", 0.3333, 0.6667, 0.0683], ["N", 0.3333, 0.1667, 0.0683], ["N", 0.5, 0.5, 0.0683], ["N", 0.6667, 0.8333, 0.0683], ["N", 0.5, 0.0, 0.0683], ["N", 0.6667, 0.3333, 0.0683], ["N", 0.8333, 0.6667, 0.0683], ["N", 0.8333, 0.1667, 0.0683], ["Ga", 0.0, 0.5, 0.1096], ["Ga", 0.1667, 0.8333, 0.1096], ["Ga", 0.0, 0.0, 0.1096], ["Ga", 0.1667, 0.3333, 0.1096], ["Ga", 0.3333, 0.6667, 0.1096], ["Ga", 0.3333, 0.1667, 0.1096], ["Ga", 0.5, 0.5, 0.1096], ["Ga", 0.6667, 0.8333, 0.1096], ["Ga", 0.5, 0.0, 0.1096], ["Ga", 0.6667, 0.3333, 0.1096], ["Ga", 0.8333, 0.6667, 0.1096], ["Ga", 0.8333, 0.1667, 0.1096], ["N", 0.1667, 0.6667, 0.1231], ["N", 0.3333, 1.0, 0.1231], ["N", 0.1667, 0.1667, 0.1231], ["N", 0.3333, 0.5, 0.1231], ["N", 0.5, 0.8333, 0.1231], ["N", 0.5, 0.3333, 0.1231], ["N", 0.6667, 0.6667, 0.1231], ["N", 0.8333, 1.0, 0.1231], ["N", 0.6667, 0.1667, 0.1231], ["N", 0.8333, 0.5, 0.1231], ["N", 0.0, 0.8333, 0.1231], ["N", 1.0, 0.3333, 0.1231], ["Ga", 0.1667, 0.6667, 0.1643], ["Ga", 0.3333, 1.0, 0.1643], ["Ga", 0.1667, 0.1667, 0.1643], ["Ga", 0.3333, 0.5, 0.1643], ["Ga", 0.5, 0.8333, 0.1643], ["Ga", 0.5, 0.3333, 0.1643], ["Ga", 0.6667, 0.6667, 0.1643], ["Ga", 0.8333, 1.0, 0.1643], ["Ga", 0.6667, 0.1667, 0.1643], ["Ga", 0.8333, 0.5, 0.1643], ["Ga", 0.0, 0.8333, 0.1643], ["Ga", 1.0, 0.3333, 0.1643], ["N", 0.0, 0.5, 0.1778], ["N", 0.1667, 0.8333, 0.1778], ["N", 0.0, 0.0, 0.1778], ["N", 0.1667, 0.3333, 0.1778], ["N", 0.3333, 0.6667, 0.1778], ["N", 0.3333, 0.1667, 0.1778], ["N", 0.5, 0.5, 0.1778], ["N", 0.6667, 0.8333, 0.1778], ["N", 0.5, 0.0, 0.1778], ["N", 0.6667, 0.3333, 0.1778], ["N", 0.8333, 0.6667, 0.1778], ["N", 0.8333, 0.1667, 0.1778], ["Ga", 0.0, 0.5, 0.2191], ["Ga", 0.1667, 0.8333, 0.2191], ["Ga", 0.0, 0.0, 0.2191], ["Ga", 0.1667, 0.3333, 0.2191], ["Ga", 0.3333, 0.6667, 0.2191], ["Ga", 0.3333, 0.1667, 0.2191], ["Ga", 0.5, 0.5, 0.2191], ["Ga", 0.6667, 0.8333, 0.2191], ["Ga", 0.5, 0.0, 0.2191], ["Ga", 0.6667, 0.3333, 0.2191], ["Ga", 0.8333, 0.6667, 0.2191], ["Ga", 0.8333, 0.1667, 0.2191], ["N", 0.1667, 0.6667, 0.2326], ["N", 0.3333, 1.0, 0.2326], ["N", 0.1667, 0.1667, 0.2326], ["N", 0.3333, 0.5, 0.2326], ["N", 0.5, 0.8333, 0.2326], ["N", 0.5, 0.3333, 0.2326], ["N", 0.6667, 0.6667, 0.2326], ["N", 0.8333, 1.0, 0.2326], ["N", 0.6667, 0.1667, 0.2326], ["N", 0.8333, 0.5, 0.2326], ["N", 0.0, 0.8333, 0.2326], ["N", 1.0, 0.3333, 0.2326], ["H", 0.3333, 1.0, 0.2541], ["H", 0.1667, 0.1667, 0.2541], ["H", 0.3333, 0.5, 0.2541], ["H", 0.5, 0.8333, 0.2541], ["H", 0.6667, 0.6667, 0.2541], ["H", 0.6667, 0.1667, 0.2541], ["H", 0.8333, 0.5, 0.2541], ["H", 0.0, 0.8333, 0.2541], ["H", 1.0, 0.3333, 0.2541], ["O", 0.6432, 0.6756, 0.6889], ["N", 0.6618, 0.1792, 0.9043], ["Ga", 0.0315, 0.274, 0.8052], ["Ga", 0.5346, 0.022, 0.7142], ["La", 0.8787, 0.7015, 0.8804], ["La", 0.3631, 0.8119, 0.6611], ["La", 0.9519, 0.6021, 0.6584], ["N", 0.1628, 0.8303, 0.6345], ["Ga", 0.0383, 0.2715, 0.7459], ["O", 0.1104, 0.2229, 0.7136], ["La", 0.914, 0.4644, 0.8317], ["Ga", 0.2049, 0.8086, 0.8889], ["O", 0.6254, 0.9507, 0.8538], ["O", 0.7254, 0.0215, 0.7983], ["N", 0.4637, 0.3095, 0.6849], ["N", 0.0614, 0.6513, 0.7922], ["O", 0.3623, 0.6893, 0.9629], ["N", 0.8741, 0.8697, 0.7164], ["O", 0.8112, 0.446, 0.8745], ["La", 0.7982, 0.88, 0.8284], ["Ga", 0.1623, 0.0757, 0.7744], ["O", 0.1638, 0.6664, 0.9162], ["Ga", 0.6868, 0.8473, 0.7088], ["O", 0.5642, 0.8978, 0.694], ["Ga", 0.1245, 0.515, 0.7033], ["O", 0.3428, 0.6554, 0.6285], ["O", 0.8316, 0.6681, 0.7537], ["La", 0.3515, 0.4197, 0.7201], ["O", 0.1653, 0.8506, 0.9633], ["O", 0.8989, 0.3214, 0.7927], ["O", 0.5137, 0.9956, 0.9617], ["O", 0.8193, 0.1781, 0.9574], ["Ga", 0.853, 0.2164, 0.6993], ["Ga", 0.7079, 0.5678, 0.9388], ["O", 0.7398, 0.4663, 0.8039], ["O", 0.5283, 0.4801, 0.9611], ["O", 0.8534, 0.6862, 0.9632], ["O", 0.5244, 0.3471, 0.8596], ["N", 0.3715, 0.8863, 0.8179], ["O", 0.0561, 0.4261, 0.8677], ["O", 0.8624, 0.056, 0.6818], ["O", 0.5111, 0.0081, 0.6319], ["N", 0.9322, 0.161, 0.837], ["N", 0.3485, 0.7481, 0.7617], ["Ga", 0.1802, 0.2928, 0.9265], ["Ga", 0.703, 0.0437, 0.7611], ["N", 0.6664, 0.8512, 0.75], ["La", 0.8296, 0.4322, 0.7605], ["Ga", 0.4737, 0.322, 0.6456], ["O", 0.243, 0.3441, 0.86], ["O", 0.6358, 0.3046, 0.9611], ["Ga", 0.1849, 0.5902, 0.7739], ["O", 0.346, 0.1379, 0.965], ["Ga", 0.1703, 0.8604, 0.708], ["Ga", 0.0003, 0.3324, 0.6449], ["Ga", 0.3743, 0.9157, 0.7769], ["O", 0.3666, 0.9867, 0.6981], ["Ga", 0.8036, 0.6729, 0.7133], ["La", 0.4067, 0.1238, 0.8357], ["O", 0.6956, 0.6855, 0.9123], ["Ga", 0.6503, 0.6606, 0.6491], ["O", 0.6837, 0.8354, 0.6329], ["Ga", 0.3163, 0.4097, 0.7916], ["O", 0.4271, 0.5294, 0.762], ["O", 0.8753, 0.9087, 0.8745], ["O", 0.8003, 0.6553, 0.6322], ["N", 0.5351, 0.0551, 0.7529], ["Ga", 0.181, 0.7654, 0.823], ["Ga", 0.6525, 0.1604, 0.9444], ["Ga", 0.5575, 0.9973, 0.8873], ["Ga", 0.8393, 0.01, 0.6438], ["O", 0.3859, 0.6583, 0.8591], ["O", 0.28, 0.204, 0.9215], ["Ga", 0.0156, 0.7696, 0.7724], ["N", 0.1122, 0.468, 0.7416], ["O", 0.6837, 0.6307, 0.8472], ["Ga", 0.5, 0.7244, 0.7707], ["Ga", 0.6613, 0.1668, 0.6465], ["N", 0.807, 0.5204, 0.6998], ["Ga", 0.3243, 0.1365, 0.698], ["O", 0.5779, 0.4011, 0.9144], ["O", 0.0115, 0.2033, 0.9059], ["O", 0.0435, 0.5348, 0.9599], ["N", 0.1948, 0.4737, 0.8078], ["N", 0.0886, 0.7258, 0.8564], ["La", 0.8312, 0.946, 0.9217], ["Ga", 0.2174, 0.561, 0.9414], ["Ga", 0.4601, 0.2989, 0.9444], ["O", 0.6731, 0.8415, 0.9624], ["Ga", 0.0098, 0.0413, 0.7006], ["La", 0.4795, 0.5299, 0.8852], ["N", 0.3252, 0.0702, 0.7863], ["Ga", 0.6372, 0.3568, 0.7016], ["N", 0.1584, 0.3322, 0.6322], ["N", 0.9808, 0.9162, 0.7851], ["N", 0.8242, 0.167, 0.6318], ["O", 0.3145, 0.182, 0.7354], ["O", 0.6429, 0.2053, 0.8381], ["O", 0.2761, 0.4801, 0.9139], ["Ga", 0.3124, 0.4892, 0.6462], ["Ga", 0.4565, 0.1812, 0.758], ["Ga", 0.2289, 0.4995, 0.8476], ["O", 0.3771, 0.9612, 0.8801], ["O", 0.1499, 0.6973, 0.6923], ["O", 0.8755, 0.5712, 0.9216], ["O", 0.9827, 0.4741, 0.6261], ["N", 0.1404, 0.2391, 0.7766], ["O", 0.6618, 0.187, 0.688], ["Ga", 0.0515, 0.2431, 0.8678], ["O", 0.6354, 0.3122, 0.6321], ["Ga", 0.6325, 0.316, 0.8855], ["O", 0.0267, 0.0195, 0.9578], ["Ga", 0.1825, 0.0144, 0.9422], ["La", 0.9305, 0.3961, 0.9105], ["Ga", 0.1547, 0.9891, 0.6451], ["Ga", 0.7409, 0.1196, 0.8306], ["Ga", 0.519, 0.8401, 0.948], ["O", 0.9939, 0.9981, 0.6305], ["O", 0.2957, 0.5416, 0.6839], ["O", 0.3192, 0.1594, 0.6305], ["N", 0.9726, 0.3833, 0.6811], ["Ga", 0.6045, 0.4677, 0.8258], ["O", 0.4331, 0.3613, 0.8088], ["O", 0.1662, 0.3675, 0.9606], ["Ga", 0.471, 0.804, 0.8328], ["N", 0.1434, 0.9984, 0.6852], ["O", 0.5556, 0.7371, 0.8085], ["O", 0.6026, 0.3368, 0.7408], ["Ga", 0.8394, 0.8551, 0.7569], ["O", 0.5761, 0.8777, 0.9117], ["O", 0.0993, 0.8715, 0.9129], ["N", 0.4877, 0.4968, 0.6342], ["N", 0.843, 0.1842, 0.738], ["Ga", 0.0345, 0.6987, 0.9423], ["O", 0.1452, 0.8678, 0.7445]]}, "definitions": "The barrier for holes is the channel's valence edge less the insulator's, and that for electrons is the insulator's conduction edge less the channel's. By our own rule, the glass's valence edge passes over one filled level for every 20 anions, which in oxides usually puts it 0.2 to 0.7 eV under the highest, and with nitrogen can put it further. Its conduction edge passes over up to as many empty levels that are spread over fewer than ten atoms.", "run_times": ["r²SCAN and HSE06 on the channel's crystal (4 atoms): 11 s on 16 vCPUs (Intel Xeon).", "melt, quench and vibrations of the glass with PET-MAD, 6 runs (115 atoms): 2,557 to 3,181 s each on 4 vCPUs (AMD EPYC).", "r²SCAN relaxation of the glass in the DFT code, 6 runs (115 atoms): 214 to 681 s each on 16 vCPUs (Intel Xeon).", "levels of the glass in the DFT code, once with HSE06 and twice with dielectric-dependent PBE0, 6 runs (115 atoms): 589 to 1,550 s each on 16 vCPUs (Intel Xeon).", "melt and quench of the insulator on the channel with PET-MAD, 10 runs (303 atoms): 1,294 to 3,641 s each on 16 vCPUs (AMD EPYC).", "r²SCAN relaxation of the stack in the DFT code, 10 runs (393 atoms): 434 to 1,323 s each on 16 vCPUs (Intel Xeon)."]}